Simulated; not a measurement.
{"formula": "AgCu2TeO6", "space_group": "C2/c", "property": "magnetic ground state among collinear orders", "method": {"name": "r²SCAN", "program": "dft", "known_error": "On insulators without a U in our tests, it told rightly whether a magnet has a net moment or is an antiferromagnet in 124 of 135, missed measured ordered moments by 0.4 μB on average, and gave an order to 9 of 22 that really have none. Its competing phases and elements may have used any of our builds. Put on one zero, their energies agreed within 0.13 meV per atom in nine of ten, but about one magnetic run in fifty ended in another state."}, "notes": ["The moments are spins alone, and a site's is that within a sphere whose radius is about 0.4 of its atom's shortest bond.", "A label such as O1 counts that element's sites, in the structure's order.", "The values with spin–orbit coupling rest on a further run, with no atom moved and the spins started along c. All the others leave it out.", "r²SCAN binds monovalent Cu in oxides too weakly against divalent Cu and the metal, by about 0.1 eV for each Cu atom in our test against measurement. So it makes Cu₂O unstable against CuO and Cu, though the real one is stable."], "caution": "Some of these results are doubtful; see the notes after them.", "values": {"magnetic_order": "antiferromagnetic", "kind_of_order_is_decided_in_this_method": true, "net_moment_μB_per_formula_unit": 0.0, "site_moments_μB": {"Ag": [0.31, -0.31], "Cu": [0.65, -0.65], "O1": [0.06, -0.06], "O2": [0.2, -0.2], "O3": [0.04, -0.04]}, "with_spin_orbit": {"sizes_of_spin_moments_μB": {"Ag": 0.3, "Cu": 0.65, "O": {"from": 0.04, "to": 0.2}}}, "without_it_on_the_same_k_points": {"sizes_of_spin_moments_μB": {"Ag": 0.31, "Cu": 0.65, "O": {"from": 0.04, "to": 0.2}}}, "list_of_orders": [{"order": "spins opposed in none of the Ag–Cu pairs at 3.39 Å, none of the Cu–Cu pairs at 3.49 Å, all of the Ag–Cu pairs at 3.63 Å and none of the Ag–Ag pairs at 3.90 Å", "energy_meV_per_magnetic_atom": -9.5}, {"order": "the ground state's order (spins opposed in none of the Ag–Cu pairs at 3.39 Å, all of the Cu–Cu pairs at 3.49 Å, all of the Ag–Cu pairs at 3.63 Å and all of the Ag–Ag pairs at 3.90 Å)", "energy_meV_per_magnetic_atom": -8.8}, {"order": "spins opposed in none of the Ag–Cu pairs at 3.39 Å, all of the Cu–Cu pairs at 3.49 Å, none of the Ag–Cu pairs at 3.63 Å and all of the Ag–Ag pairs at 3.90 Å", "energy_meV_per_magnetic_atom": -5.6}, {"order": "parallel spins", "energy_meV_per_magnetic_atom": 0}, {"order": "spins opposed in all of the Ag–Cu pairs at 3.39 Å, all of the Cu–Cu pairs at 3.49 Å, all of the Ag–Cu pairs at 3.63 Å and all of the Ag–Ag pairs at 3.90 Å", "energy_meV_per_magnetic_atom": 25}]}, "structure": {"cell": {"a": 10.416, "b": 8.236, "c": 6.772, "beta": 110.6}, "sites": [["Ag", "4e", 0, 0.1222, 0.25], ["Cu", "8f", 0.1872, 0.45, 0.1132], ["Te", "4e", 0, 0.7339, 0.25], ["O", "8f", 0.0323, 0.3081, 0.0446], ["O", "8f", 0.1201, 0.0882, 0.7378], ["O", "8f", 0.1596, 0.4129, 0.823]], "relaxed_in": "r²SCAN", "starting_structure": "a calculated one from the Alexandria database"}, "ground_state": {"method": "r²SCAN", "program": "dft", "energy_above_hull_meV_per_atom": 94}, "notes_on_the_results": {"notes": ["By their coarse meshes of k-points, the list's energies can be several meV off.", "Spins are opposed in all of the Cu–Cu pairs at 3.48 Å and in all at 3.75 Å. The spins form alternating (101) layers, 2.3 Å apart.", "This is the lowest state found from 20 collinear starts. The list's distances and energies, per Cu, are from rougher runs with fewer k-points, on the structure relaxed from parallel spins. With the two compared states relaxed and with the full k-points, this state lies 13.1 meV per Cu below parallel spins. The order that is lowest in the list has no final run to set against this one, so the pattern of the opposed spins is in doubt. The list leaves out further states, from +5.8 up. In the list, the state at 0 is a metal.", "Without a U, the gap in r²SCAN of a compound with moments on an open d shell can be several times too narrow."]}}